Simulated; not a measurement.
{"title": "Dissociative adsorption, on bare Ru(0001): EtSH dissociates at a bond to H", "sort": "dissociative adsorption", "process": "Steps of this sort occur in an inhibitor's adsorption for area-selective deposition. These molecules and this surface are one of many combinations that were calculated for comparison, and need not be a working process.", "equation": "EtSH → SEt* + H*", "notation": "A star marks what is bound to the surface.", "surface": "bare Ru(0001)", "molecules": ["EtSH, ethanethiol"], "series": [{"series": "on several surfaces: EtSH dissociates at a bond to H", "what_changes": "the surface", "here": "bare Ru(0001)"}, {"series": "on bare Ru(0001): HY dissociates at a bond to H", "what_changes": "the molecule HY", "here": "EtSH"}], "method": {"slab": "The slab was cut from the bulk crystal, with 4 atomic layers. The lowest 2 are held at the bulk's places. The cell has r²SCAN+rVV10's own lattice constants. For this record DFT relaxed all but the 32 held atoms of the slab's 64 (Ru₆₄), in a periodic cell of 10.79 by 10.79 Å at 120° (1.01 nm²) that is 25 Å high.", "dft": "Plane-wave PAW DFT in our DFT code, with a cutoff of 510 eV (around which the plane waves fade out), a 3×3 mesh of k-points shifted from Γ by 0.5 and 0.5 of a step, Gaussian smearing of 0.2 eV and a dipole correction. Each gas is one molecule in a box, at the same cutoff. Structures were converged on r²SCAN+rVV10's own forces, to 0.03 eV/Å unless a doubt says otherwise, by our optimiser, in which a learned potential only chooses the next point. Each energy is then a single point with a search for lower electronic states, magnetic ones included. The values in rev-vdW-DF2 and RPBE are such single points on r²SCAN+rVV10's structures, and not those methods' own minima or saddles. RPBE has no dispersion term, so can put a state that dispersion binds, as it does a large adsorbed molecule, far too high.", "search": "Paths were searched with the potential PET-MAD (PET-MAD-S 1.6, learned from r²SCAN without spin), with D3(BJ) added. From 3 choices of reacting atoms it relaxed 224 poses with the bonds half made, tried to climb from 32 of them to saddles, and drove the bonds from 20 other starts, and found 47 paths, repeats included. The choices were of these sorts: over one Ru atom; with the molecule's H brought to a Ru atom bonded to nine Ru, and its S to a Ru atom bonded to nine Ru. A second learned potential made 177 further searches for saddles and relaxed 200 poses of the adsorbed gas. One of the lowest paths was then tried in DFT. A lower path, or another reaction altogether, may exist. Any barrier between the gas and the path's start wasn't searched for in DFT.", "zero_point_terms": "They are harmonic, from the vibrations of 10 atoms at and around the reacting bonds, with all the others held. Each is for r²SCAN+rVV10's own states, and needn't suit a method whose value is between others."}, "known_errors": ["This sort of step missed our check against measurements. Against 10 barriers from the gas to the dissociation of H₂, CH₄ and NH₃ on elemental metals, derived from experiments, r²SCAN+rVV10 was off by 0.34 eV on average (55% of their mean size), and too low in 9. Of 24 differences over 0.3 eV between those cases, r²SCAN+rVV10 had the right sign in 24, and was off by 0.26 eV (35%) on average. Most of the references are for a rigid face, where ours relaxes. That of H₂ on Ru is on the way in from the gas, where ours is a later saddle. No precursor was checked.", "In 97 random steps of this kind, searched with one potential, a second search with twice the tries found a path more than 0.1 eV lower, or one with no barrier, in 16, where barriers averaged 0.9 eV. Three slower ones hadn't ended, and neither search can find a mechanism that wasn't among its routes.", "On our structures, mostly of non-metals, VASP's single points repeated 133 of r²SCAN+rVV10's barriers to 0.008 eV on average (1% of their mean size), and 159 reaction energies to 0.012 eV (1%). A finer k-mesh moved such values by under 0.01 eV on average (under 1%), and by 0.17 eV at most.", "Energies are electronic ones, extrapolated to no smearing, with no zero-point, thermal or entropy terms and no spin–orbit coupling. They hold for this slab and coverage, and the slab's size wasn't varied for this case."], "reacting_bonds": {"site_and_mechanism": "over one Ru atom (as the search began, since a pair that it drew together doesn't meet on the path)", "bonds_to_break": ["H73–S67"], "pairs_that_the_search_drew_together": ["H73–Ru55", "S67–Ru55"]}, "outcome": "No barrier was found along this path. DFT followed it downhill to the reacted state. It starts 0.33 eV below the reactants apart, with the gas's nearest atom 3.4 Å from one of the surface's. The gas can also stay whole, as the adsorbed complex, and the barrier from that is unknown.", "values": [{"quantity": "barrier from the path's start to its end", "definition": "No saddle was found, in r²SCAN+rVV10. The other methods didn't test that.", "eV": {"r²SCAN+rVV10": 0.0}}, {"quantity": "adsorption energy", "definition": "The energy of the adsorbed complex less that of the reactants apart. It's negative where the gas binds, before it reacts. Only places near the reacting sites were searched.", "eV": {"r²SCAN+rVV10": -1.94, "rev-vdW-DF2": -1.69, "RPBE": -0.71}, "agreement": "The slab's 2 methods with dispersion agree on the sign, and span 0.25 eV, or 13% of r²SCAN+rVV10's value. RPBE, without dispersion, has the same sign as r²SCAN+rVV10.", "zero_point_term_to_add_eV": {"r²SCAN+rVV10": 0.05}}, {"quantity": "reaction energy", "definition": "The energy of the path's end less that of the reactants apart. It's negative where the step releases energy. The product is the minimum in which this path ends, and may not be the lowest.", "eV": {"r²SCAN+rVV10": -3.37, "rev-vdW-DF2": -3.01, "RPBE": -1.99}, "agreement": "The slab's 2 methods with dispersion agree on the sign, and span 0.36 eV, or 11% of r²SCAN+rVV10's value. RPBE, without dispersion, has the same sign as r²SCAN+rVV10.", "zero_point_term_to_add_eV": {"r²SCAN+rVV10": -0.01}}], "notes": ["A separate search over sites and conformers found no product of this equation alone that lies more than 0.05 eV below this path's."], "states": {"about": "All of these are r²SCAN+rVV10's, unless a key names another method. An atom's number is its place in the cell, and a bonded neighbour is any atom within about 1.3 times the sum of the covalent radii, which at a saddle can be a mere contact. Energies count from the surface before the step, with any arriving gas far away. Where a molecule has no bound empty level, its LUMO is a state of its box. A d band's centre is taken from 10 eV below the Fermi level to 5 eV above. The dipole is the whole cell's, and is positive where its positive end is on top.", "in_order": [{"state": "the surface before the step", "is": "a minimum", "bonded_neighbours_Å": {"Ru55": "9 Ru at 2.57 to 2.70"}, "bader_charges_e": {"Ru55": -0.06}, "work_function_eV": 5.15, "d_band_centres_from_the_fermi_level_eV": {"Ru55": -1.65}, "dipole_e_Å": 0.02}, {"state": "the arriving gas", "is": "a molecule of C₂H₆S", "lengths_Å": {"H73–S67": 1.34}, "bonded_neighbours_Å": {"S67": "H73 1.34, C66 1.82", "H73": "S67 1.34"}, "bader_charges_e": {"S67": 0.0, "H73": -0.06}, "homo_lumo_gap_eV": {"r²SCAN+rVV10": 5.41}}, {"state": "the adsorbed complex", "is": "a minimum off the path, the lowest that was found with the gas whole, which may lie at another site", "energy_eV": -1.94, "lengths_Å": {"H73–S67": 1.36, "S67–Ru60": 2.3, "S67–Ru56": 2.31}, "bonded_neighbours_Å": {"Ru56": "S67 2.31, 9 Ru at 2.62 to 2.76", "Ru60": "S67 2.30, 9 Ru at 2.62 to 2.76", "S67": "H73 1.36, C66 1.84, Ru60 2.30, Ru56 2.31", "H73": "S67 1.36"}, "bader_charges_e": {"Ru56": 0.02, "Ru60": 0.02, "S67": -0.07, "H73": -0.01, "sum over the atoms from the gas": 0.01}, "work_function_eV": 4.01, "dipole_e_Å": 0.65, "other_bonds_since_the_reactants": "Ru56–S67 and Ru60–S67 formed"}, {"state": "the path's start", "is": "no minimum, but the point from which DFT's free relaxation began, as the potential's search placed it", "energy_eV": -0.33, "lengths_Å": {"H73–S67": 1.34, "H73–Ru55": 3.54, "S67–Ru55": 3.93}}, {"state": "the path's end", "is": "a minimum", "energy_eV": -3.37, "lengths_Å": {"H73–S67": 3.21, "H73–Ru55": 4.3, "S67–Ru55": 2.27}, "bonded_neighbours_Å": {"Ru55": "S67 2.27, 9 Ru at 2.59 to 2.82", "S67": "C66 1.84, Ru55 2.27, Ru56 2.28, Ru51 2.29", "H73": "Ru51 1.82, Ru62 1.92, Ru63 1.93"}, "bader_charges_e": {"Ru55": 0.05, "S67": -0.37, "H73": -0.28, "sum over the atoms from the gas": -0.51}, "work_function_eV": 4.19, "dipole_e_Å": 0.55, "other_bonds_since_the_reactants": "Ru51–S67, Ru51–H73, Ru56–S67, Ru62–H73 and Ru63–H73 formed"}]}, "structures": {"about": "Positions in Å of the reacting groups and the atoms that hold them, with the vacuum along +z. The slab is periodic in its plane, so two bonded atoms may be printed a cell apart. The minima and saddles are r²SCAN+rVV10's.", "the path's start": "Ru51 -1.36 5.45 12.31; Ru55 1.35 5.45 12.31; Ru56 -0.01 7.79 12.32; Ru62 -2.70 3.12 12.31; Ru63 -4.05 5.45 12.31; C65 0.29 5.16 18.33; C66 0.21 6.56 17.74; S67 0.77 6.66 16.00; H68 -0.05 5.17 19.37; H69 -0.34 4.47 17.78; H70 1.31 4.78 18.30; H71 -0.80 6.96 17.80; H72 0.87 7.24 18.28; H73 -0.15 5.83 15.49", "the path's end": "Ru51 -1.39 5.43 12.39; Ru55 1.41 5.42 12.35; Ru56 0.00 7.86 12.35; Ru62 -2.71 3.09 12.32; Ru63 -4.08 5.46 12.32; C65 0.04 4.49 16.09; C66 -0.03 5.97 15.79; S67 0.05 6.25 13.97; H68 -0.01 4.34 17.17; H69 -0.80 3.96 15.63; H70 0.96 4.06 15.72; H71 -0.96 6.44 16.11; H72 0.82 6.53 16.20; H73 -2.69 4.67 13.41"}, "run_times": ["search for the step's paths with the learned potential PET-MAD and D3(BJ) (73 atoms): 990 s on 16 vCPUs (Intel Xeon).", "first guesses at the step's saddles with the learned potential PET-MAD and D3(BJ) (73 atoms): 250 s on 16 vCPUs (AMD EPYC).", "searches for saddles and their ends with a learned potential, and not DFT, 3 runs (73 atoms): 19 to 69 s each on one shared H100.", "turning groups about their bonds, with no energies: 2 s on 4 vCPUs (AMD EPYC).", "relaxations with a learned potential, and not DFT, 2 runs (73 atoms): 37 to 41 s each on one shared H100.", "checks of the proposed structures with the learned potential PET-MAD and D3(BJ), 2 runs (73 atoms): 21 to 64 s each on 8 vCPUs (AMD EPYC, Intel Xeon).", "r²SCAN+rVV10 relaxation in our DFT code, with the learned potential PET-MAD choosing the steps, 9 runs (64 to 73 atoms): 105 to 281 s each on 16 vCPUs (AMD EPYC).", "r²SCAN+rVV10 single point in our DFT code, with a search for lower electronic states, 11 runs (64 to 73 atoms): 568 to 1,225 s each on 16 vCPUs (AMD EPYC, Intel Xeon).", "r²SCAN+rVV10 relaxation of a molecule in our DFT code, with the learned potential PET-MAD choosing the steps (9 atoms): 20 s on 8 vCPUs (AMD EPYC).", "r²SCAN+rVV10 single point of a molecule in our DFT code, with a search for lower electronic states (9 atoms): 21 s on 8 vCPUs (AMD EPYC).", "r²SCAN+rVV10 search for saddles and their ends in our DFT code, with the learned potential PET-MAD choosing the steps (73 atoms): 1,013 s on 16 vCPUs (AMD EPYC).", "search for the lowest product with the learned potential PET-MAD and D3(BJ) (73 atoms): 178 s on 16 vCPUs (Intel Xeon).", "rev-vdW-DF2 single point of a molecule in our DFT code, with a search for lower electronic states (9 atoms): 31 s on 8 vCPUs (AMD EPYC).", "RPBE single point of a molecule in our DFT code, with a search for lower electronic states (9 atoms): 16 s on 8 vCPUs (AMD EPYC).", "rev-vdW-DF2 single point in our DFT code, with a search for lower electronic states (64 atoms): 333 s on 16 vCPUs (AMD EPYC).", "RPBE single point in our DFT code, with a search for lower electronic states (64 atoms): 264 s on 16 vCPUs (AMD EPYC).", "rev-vdW-DF2 single points on 2 structures in our DFT code, with a search for lower electronic states (73 atoms): 735 s on 16 vCPUs (AMD EPYC).", "RPBE single points on 2 structures in our DFT code, with a search for lower electronic states (73 atoms): 673 s on 16 vCPUs (Intel Xeon).", "r²SCAN+rVV10 force constants by finite differences in our DFT code, 3 runs (64 to 73 atoms): 195 to 2,619 s each on 16 vCPUs (AMD EPYC, Intel Xeon).", "r²SCAN+rVV10 force constants by finite differences in our DFT code (9 atoms): 273 s on 8 vCPUs (AMD EPYC)."]}